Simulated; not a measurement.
{"formula": "(NH4)2Be2NiF8·6H2O", "space_group": "P2_1/c", "property": "Bader charges", "method": {"name": "r²SCAN+U+rVV10 (U = 2.4 eV on Ni), with Bader's analysis of the density", "program": "our DFT code", "known_error": "In our tests on over 100 crystals, our DFT code's and VASP's mean charges of an element differed by 0.01 e in the median, and by about 0.3 e at most, in perchlorates, where our DFT code's match a calculation with all the electrons."}, "notes": ["Sites are numbered by element in the order of the structure's list, and are given only where an element's atoms differ by 0.05 e or more.", "A Bader charge is not an oxidation state: in a salt it's usually smaller, and in an alloy it also counts how the atoms share the space.", "Our own script averages the atoms' charges, and gives any maximum of the density on a bond between two like atoms of a non-metal or metalloid to those atoms.", "The remaining notes are on the crystal's structure and ground state.", "In our tests on five chlorides and bromides, the gap in r²SCAN with a U was up to 1.5 eV too narrow. We have tested no fluoride, whose gap may be several eV too narrow.", "r²SCAN+U+rVV10 can choose the wrong magnetic order, or give one to a crystal that really has none."], "caution": "The crystal's structure or ground state is in some doubt; see the notes after the results.", "values": {"mean_charges_e": {"N": -1.2, "H": 0.59, "Be": 1.78, "Ni": 1.42, "O": -1.25, "F": -0.87}, "charges_of_unlike_sites_e": {"H1": 0.64, "H2": 0.65, "H3": 0.64, "H4": 0.52, "H5": 0.64, "H6": 0.65, "H7": 0.65, "H8": 0.53, "H9": 0.51, "H10": 0.51}, "mean_basin_volumes_Å3": {"N": 16.1, "H": 2.0, "Be": 1.3, "Ni": 8.9, "O": 17.2, "F": 16.2}}, "structure": {"cell": {"a": 5.924, "b": 12.428, "c": 9.154, "beta": 107.33}, "sites": [["N", "4e", 0.3898, 0.1399, 0.6369], ["H", "4e", 0.0362, 0.1795, 0.8606], ["H", "4e", 0.0442, 0.5925, 0.769], ["H", "4e", 0.1082, 0.1319, 0.2441], ["H", "4e", 0.2444, 0.1621, 0.5483], ["H", "4e", 0.3395, 0.0944, 0.2075], ["H", "4e", 0.3379, 0.6458, 0.539], ["H", "4e", 0.3522, 0.5586, 0.4184], ["H", "4e", 0.356, 0.0685, 0.6838], ["H", "4e", 0.4323, 0.1979, 0.7207], ["H", "4e", 0.5311, 0.1272, 0.5954], ["Be", "4e", 0.2415, 0.6407, 0.0977], ["Ni", "2a", 0, 0, 0], ["O", "4e", 0.0544, 0.1039, 0.8371], ["O", "4e", 0.173, 0.1129, 0.1611], ["O", "4e", 0.3157, 0.5688, 0.5148], ["F", "4e", 0.0035, 0.6841, 0.1141], ["F", "4e", 0.2065, 0.5782, 0.9471], ["F", "4e", 0.3625, 0.5662, 0.2349], ["F", "4e", 0.4155, 0.7346, 0.1029]], "relaxed_in": "r²SCAN+U+rVV10 (U = 2.4 eV on Ni)", "starting_structure": "a calculated one from the Materials Project"}, "ground_state": {"method": "r²SCAN+U+rVV10", "program": "our DFT code", "energy_above_hull_meV_per_atom": 0, "magnetic_order": "ferromagnetic", "kind_of_order_is_decided_in_this_method": false}, "notes_on_the_results": {"notes": ["The remaining notes are on the crystal's structure and ground state.", "The magnetic order is undecided, since the lowest states are too close to rank with confidence."]}, "run_times": {"this_property": ["Our DFT code, r²SCAN+U+rVV10 single point with Bader charges (78 atoms, 60 k-points, spin-polarised): 3.7 min on 16 vCPUs (Intel Xeon)."]}}